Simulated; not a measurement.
{"formula": "Hf2Ti3Sb2", "space_group": "C2/m", "property": "Mössbauer parameters", "of": {"nucleus": "121Sb"}, "method": {"name": "r²SCAN", "program": "dft", "known_error": "In our tests its isomer shifts missed 16 measured ones by 0.5 mm/s on average, and its quadrupole couplings missed 83 measured ones of various elements, three of them Sb's, by 10% in the median."}, "notes": ["The parameters are for atoms at rest. Velocities are for the γ ray of 37.13 keV. The coupling is eQVzz, for the ground level's tabulated quadrupole moment Q of −543 mb (Stone, IAEA, INDC(NDS)-0833, 2021).", "The hyperfine field rests on the calculated magnetic order, leaves out its orbital and dipolar parts, and isn't given as a value. At Sb in Pd₂MnSb it was 15% too large (Phys. Rev. C 13, OSTI 7362589).", "The isomer shift is against InSb, from the density at the nucleus by a straight line that is fitted to the measured shifts of 16 sites. In our tests that line put InSb itself at +0.47 mm/s, and not at zero. How well it ranks similar crystals hasn't been tested.", "Spin–orbit coupling is left out, which can move the gradients at and beside Hf and Sb. In our tests it moved some heavy elements' by next to nothing, and Bi's in Bi₂Se₃ by over half.", "The gradients are those of the magnetic state, whose order, uneven filling of the orbitals or slight distortion can give a site a gradient or an asymmetry that the structure's symmetry forbids.", "The remaining notes are on the crystal's structure and ground state.", "r²SCAN can give a metal moments that are too large, or that the real one lacks, and can choose the wrong order."], "structure": {"cell": {"a": 10.564, "b": 3.857, "c": 7.344, "beta": 108.27}, "sites": [["Hf", "4i", 0.4022, 0, 0.2573], ["Ti", "2a", 0, 0, 0], ["Ti", "4i", 0.1241, 0, 0.4413], ["Sb", "4i", 0.3209, 0, 0.807]], "relaxed_in": "r²SCAN", "starting_structure": "a calculated one from the Alexandria database"}, "values": {"sites": {"Sb": {"isomer_shift_mm_per_s": 2.14, "quadrupole_coupling_mm_per_s": -3.73, "Vzz_1e21_V_per_m2": 8.5, "asymmetry": 0.38, "Vzz_axis": "at 78° to its shortest bond (to Ti)", "contact_hyperfine_field_T": null}}}, "ground_state": {"method": "r²SCAN", "program": "dft", "energy_above_hull_meV_per_atom": 68, "magnetic_order": "antiferromagnetic"}, "notes_on_the_results": {"notes": ["At Sb the calculation gives a contact hyperfine field of size 1.1 T.", "By Löwdin's projections, Sb's valence shell holds 1.49 s and 3.85 p electrons, of which the p orbital along the axis of Vzz holds 1.26 electrons, and the two across it 1.29 each on average. These counts move charge from anions to cations, so they compare only between sites with like neighbours, and to about 0.03 electron. In our tests an imbalance of under 0.2 electron followed the gradient poorly. In a few test crystals an s electron was worth about −19 mm/s of shift, and a p electron +1."]}, "run_times": {"this_property": ["r²SCAN single point with electric field gradients, 2 runs (14 atoms, spin-polarised): 2.1 min (336 k-points) and 9.1 min (720 k-points) on 16 vCPUs.", "r²SCAN single point (14 atoms, 336 k-points, spin-polarised): 2.5 min on 16 vCPUs (AMD EPYC).", "Together these used 3.7 vCPU-hours."]}}